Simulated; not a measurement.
{"molecule": "PdH(hfac)", "what": "How (hexafluoroacetylacetonato)hydridopalladium ionises, takes up an electron and breaks into ions, in the gas", "formula": "C5H2F6O2Pd", "ligands": {"hfac": "hexafluoroacetylacetonato"}, "about": "Each species is calculated as one molecule in vacuum, in its lowest form found. Molecules are chosen to fill series, and some have never been made.", "series": ["The ions of Pd(hfac)X, in the gas", "The ions of PdHX, in the gas", "The ions of PdH₂₋ₙ(hfac)ₙ, in the gas", "Ions by the loss of X from Pd(hfac)X, in the gas", "Ions by the loss of H from PdHX, in the gas", "Ions by the loss of hfac from Pd(hfac)X, in the gas", "Ions by the loss of X from PdHX, in the gas"], "method": {"program": "PySCF 2.15.1, with density fitting. Our own code converges most of its orbitals, by direct minimisation, moves the atoms, and does some of its sums in a faster order.", "structures": "Relaxed in ωB97X-D3(BJ) and def2-TZVP (def2-SVP on C and H past 12 atoms), with core potentials beyond Kr, and with diffuse s and p functions for an anion. Differences of its forces gave the harmonic vibrations. Hirshfeld's charges and spins rest on spherical, spin-restricted Hartree–Fock atoms in their ground configurations, with fractional fillings.", "search": "A neutral's shapes, conformers and spins were searched with the learned potential OrbMol-v2, and then with DFT. Each ion was relaxed in its likely spins, first in def2-SVP, from the neutral's structure, from forms that the potential proposed and, with up to 8 atoms, from stretched and bent ones. It's the lowest form that any start reached, even if its bonds changed. Other isomers weren't searched for, and may lie lower.", "energies": "Differences of single points on those structures, with all electrons and scalar relativity (X2C), in x2c-TZVPPall with diffuse s, p and d functions (on H, x2c-TZVPall with a diffuse s). Each electronic state is the lowest found in ωB97X-D3(BJ), and the other methods start from it. Open shells are unrestricted, and so is a singlet where that was found to lower it. The main method is ωB97M-V, whose VV10 term is added after convergence, and B2GP-PLYP is a double hybrid. Each species has the spin that is lowest in ωB97M-V, unless all three other functionals put another lower. PBE0, and r²SCAN more so, tend to spread a hole or an extra electron too widely, which makes such ions too stable. An anion counts only if it holds its electron, in ωB97M-V and at its own structure, since the energy of one that doesn't depends on the basis.", "shared_terms": "Every method's value includes the same spin–orbit shift, from two-component X2C with Boettger's screening, in a split-valence basis, with 30% exact and 70% non-collinear Slater exchange, whose spin part is scaled where a transition metal's spin would otherwise change. In tests that scaling itself lowered a state by up to 0.14 eV (2% of an ionisation energy), and which states had it isn't recorded. The shift can also miss much of a degenerate level's lowering, which matters most in small radicals of heavy metals. Adiabatic values and thresholds are for 0 K, with the same unscaled zero-point energies. Vertical ones have none. An affinity is positive where the anion lies below the neutral.", "neutrals_whose_search_was_refined_in_PBE0-D3(BJ)_in_dft": ["PdH(hfac)", "Pd(hfac)", "hfac"]}, "checks_against_measurements": ["On 24 measured vertical ionisation energies of transition metals' compounds (d⁰ and d¹⁰ halides and oxides, metallocenes and two carbonyls), ωB97M-V is off by a mean of 0.22 eV (2.3%), which passes the limit of 5% that was set beforehand, as do its trends. It had no case like this one, so this counts as unchecked.", "On 23 measured adiabatic ionisation energies of transition metals' compounds (small oxides, carbonyls, Cp compounds and three monofluorides), ωB97M-V is off by a mean of 0.22 eV (2.9%), which passes the limit of 5% that was set beforehand, as do its trends. It had no case like this one, so this counts as unchecked.", "On 36 measured adiabatic electron affinities of transition metals' compounds (mostly oxides and carbonyls, with only two halides), ωB97M-V is off by a mean of 0.20 eV (9.8%), which passes the limit of 12% that was set beforehand, as do its trends. It had no case like this one, so this counts as unchecked.", "On 14 measured vertical detachment energies (two thirds of them of metal halides' closed-shell anions), ωB97M-V is off by a mean of 0.13 eV (2.7%), but that is too few to judge. It gave no value for 1 more. Its mean signed error is -2.0%, and its largest is 0.22 eV. Its differences between related molecules are 17% off, and 5 of the 5 that are clearly not zero have the right sign. The other methods' mean errors are PBE0-D3(BJ) 11.1% on 14, r²SCAN-D4 15.0% on 14, B2GP-PLYP-D3(BJ) 5.4% on 14, CCSD(T) 1.2% on 14.", "On 16 measured thresholds of dissociative ionisation (of halomethanes, three hydrides and three carbonyls), ωB97M-V is off by a mean of 0.25 eV (2.1%), which passes the limit of 3% that was set beforehand, as do its trends. It had no case like this one, so this counts as unchecked.", "Vertical affinities and the other thresholds have no check of their own."], "check_of_the_search": "120 of these molecules, of up to 25 atoms, were drawn at random and calculated again from other starts, with twice the search. Of 63 main-group ones, 59 kept their ionisation energies and adiabatic affinity within 0.05 eV (about 0.5% of an ionisation energy), and in 1 a value changed by over 0.2 eV or only one search found the ion. Of 57 with a transition metal, 54 kept their ionisation energies and adiabatic affinity within 0.05 eV (about 0.5% of an ionisation energy), and in none a value changed by over 0.2 eV or only one search found the ion.", "check_in_a_second_code": "Psi4 1.11 repeated ωB97M-V's single points for 56 small molecules drawn at random, from its own first guess and with no search for the electronic state. Of 99 adiabatic ionisation energies and affinities, 88 agree within 0.02 eV (about 0.2% of an ionisation energy, or 1% of an affinity), and 9 differ by over 0.1 eV. In 8 of those Psi4's total energies are the higher, as they would be if it stopped in a higher state. The median difference is 0.3 meV. ", "doubts": ["Some of these results are doubtful; see the notes after them."], "ionisation": {"vertical_ionisation_energy": {"eV": {"ωB97M-V": 9.65, "PBE0-D3(BJ)": 9.57, "r²SCAN-D4": 9.43, "B2GP-PLYP-D3(BJ)": 9.86}, "agreement": "They agree on its sign, and span 0.43 eV (4% of ωB97M-V's).", "of_which_eV": {"spin–orbit": -0.01}}, "adiabatic_ionisation_energy": {"the_ion_is": "rearranged", "eV": {"ωB97M-V": 7.37, "PBE0-D3(BJ)": 7.51, "r²SCAN-D4": 7.92, "B2GP-PLYP-D3(BJ)": 7.6}, "agreement": "They agree on its sign, and span 0.55 eV (7% of ωB97M-V's).", "of_which_eV": {"zero-point": 0.08, "spin–orbit": -0.02}}, "the_ion's_relaxation_from_the_neutral's_structure_in_ωB97M-V_eV": -2.35, "the_orbital_that_is_emptied_in_ωB97M-V": {"percent_on": {"C 2p": 49, "O 2p": 40, "Pd 4d": 7}, "rms_radius_Å": 1.8, "without_that_electron_it_is_a": "doublet"}, "notes": ["PdH(hfac)⁺ has 1 stretched or broken Pd–H bond (2.98 Å) and 1 new O–H contact at a bonding distance (0.97 Å).", "A spectrum is unlikely to show the adiabatic value, since that form is so unlike the neutral, and a barrier may lie between them.", "In the search's def2-SVP, the lowest form with the neutral's bonds is a doublet 2.0 eV higher, which may not be a minimum."]}, "attachment": {"vertical_electron_affinity": {"eV": {"ωB97M-V": 1.99, "PBE0-D3(BJ)": 2.09, "r²SCAN-D4": 2.2, "B2GP-PLYP-D3(BJ)": 2.12}, "agreement": "They agree on its sign, and span 0.21 eV (11% of ωB97M-V's).", "of_which_eV": {"spin–orbit": 0.0}}, "adiabatic_electron_affinity": {"eV": {"ωB97M-V": 2.58, "PBE0-D3(BJ)": 2.53, "r²SCAN-D4": 2.5, "B2GP-PLYP-D3(BJ)": 2.51}, "agreement": "They agree on its sign, and span 0.08 eV (3% of ωB97M-V's).", "of_which_eV": {"zero-point": 0.11, "spin–orbit": 0.0}}, "anion's_vertical_detachment_energy": {"eV": {"ωB97M-V": 3.15, "PBE0-D3(BJ)": 3.17, "r²SCAN-D4": 3.17, "B2GP-PLYP-D3(BJ)": 3.21}, "agreement": "They agree on its sign, and span 0.06 eV (2% of ωB97M-V's).", "of_which_eV": {"spin–orbit": -0.01}}, "the_ion's_relaxation_from_the_neutral's_structure_in_ωB97M-V_eV": -0.48, "the_extra_electron's_orbital_in_the_relaxed_anion_in_ωB97M-V": {"percent_on": {"Pd 4d": 43, "H 1s": 25, "Pd 5s": 16, "O 2p": 5, "beyond the free atoms' filled and partly filled shells": 10}, "rms_radius_Å": 1.7, "without_that_electron_it_is_a": "singlet"}}, "breaking": {"a_threshold_is": "The least energy that an electron has to bring, for two parts at rest in their lowest forms. An ion can appear later than that, since no barrier or rate of breaking is calculated, and attachment happens only at the molecule's resonances, which aren't calculated either. A negative threshold means that the step gives out energy. To break a bond into neutrals or an ion pair, an electron usually has to excite the molecule first, which can take several eV more than the energy given. Only the breaks that are listed were calculated, and another, such as one within a ligand or the loss of H2 or HX, may need less.", "breaks": [{"parts": [{"species": "Pd(hfac)", "name": "(hexafluoroacetylacetonato)palladium", "spins": {"Pd(hfac)": "doublet", "Pd(hfac)⁺": "singlet", "Pd(hfac)⁻": "singlet"}, "in_ωB97M-V_eV": {"adiabatic ionisation energy": 8.9, "adiabatic electron affinity": 1.8}}, {"species": "H", "name": "hydrogen atom", "spins": {"H": "doublet", "H⁺": "singlet", "H⁻": "singlet"}, "in_ωB97M-V_eV": {"adiabatic ionisation energy": 13.45, "adiabatic electron affinity": 0.76}}], "thresholds": [{"bond dissociation energy at 0 K": "PdH(hfac) → Pd(hfac) + H", "eV": {"ωB97M-V": 2.07, "PBE0-D3(BJ)": 2.04, "r²SCAN-D4": 2.28, "B2GP-PLYP-D3(BJ)": 2.11}, "agreement": "They agree on its sign, and span 0.24 eV (12% of ωB97M-V's).", "of_which_eV": {"zero-point": -0.24, "spin–orbit": -0.01}}, {"dissociative ionisation": "e⁻ + PdH(hfac) → Pd(hfac)⁺ + H + 2 e⁻", "eV": {"ωB97M-V": 10.97, "PBE0-D3(BJ)": 10.73, "r²SCAN-D4": 10.68, "B2GP-PLYP-D3(BJ)": 10.94}, "agreement": "They agree on its sign, and span 0.29 eV (3% of ωB97M-V's).", "of_which_eV": {"zero-point": -0.22, "spin–orbit": -0.02}, "dissociation_energy_of_PdH(hfac)⁺_into_these_in_ωB97M-V_eV": 3.59}, {"dissociative ionisation": "e⁻ + PdH(hfac) → Pd(hfac) + H⁺ + 2 e⁻", "eV": {"ωB97M-V": 15.52, "PBE0-D3(BJ)": 15.68, "r²SCAN-D4": 15.89, "B2GP-PLYP-D3(BJ)": 15.69}, "agreement": "They agree on its sign, and span 0.37 eV (2% of ωB97M-V's).", "of_which_eV": {"zero-point": -0.24, "spin–orbit": -0.01}, "dissociation_energy_of_PdH(hfac)⁺_into_these_in_ωB97M-V_eV": 8.14}, {"dissociative attachment": "e⁻ + PdH(hfac) → Pd(hfac)⁻ + H", "eV": {"ωB97M-V": 0.27, "PBE0-D3(BJ)": 0.32, "r²SCAN-D4": 0.58, "B2GP-PLYP-D3(BJ)": 0.18}, "agreement": "They agree on its sign, and span 0.40 eV (148% of ωB97M-V's).", "of_which_eV": {"zero-point": -0.3, "spin–orbit": 0.02}, "dissociation_energy_of_PdH(hfac)⁻_into_these_in_ωB97M-V_eV": 2.85}, {"dissociative attachment": "e⁻ + PdH(hfac) → Pd(hfac) + H⁻", "eV": {"ωB97M-V": 1.3, "PBE0-D3(BJ)": 1.46, "r²SCAN-D4": 1.6, "B2GP-PLYP-D3(BJ)": 1.6}, "agreement": "They agree on its sign, and span 0.30 eV (23% of ωB97M-V's).", "of_which_eV": {"zero-point": -0.24, "spin–orbit": -0.01}, "dissociation_energy_of_PdH(hfac)⁻_into_these_in_ωB97M-V_eV": 3.88}, {"ion pair": "e⁻ + PdH(hfac) → Pd(hfac)⁺ + H⁻ + e⁻", "eV": {"ωB97M-V": 10.2, "PBE0-D3(BJ)": 10.15, "r²SCAN-D4": 10.01, "B2GP-PLYP-D3(BJ)": 10.43}, "agreement": "They agree on its sign, and span 0.42 eV (4% of ωB97M-V's).", "of_which_eV": {"zero-point": -0.22, "spin–orbit": -0.02}}]}, {"parts": [{"species": "PdH", "name": "palladium monohydride", "spins": {"PdH": "doublet", "PdH⁺": "singlet", "PdH⁻": "singlet"}, "in_ωB97M-V_eV": {"adiabatic ionisation energy": 8.54, "adiabatic electron affinity": 1.01}}, {"species": "hfac", "name": "the neutral radical of the hexafluoroacetylacetonato ligand", "spins": {"hfac": "doublet", "hfac⁺": "singlet", "hfac⁻": "singlet"}, "in_ωB97M-V_eV": {"adiabatic ionisation energy, to hfac⁺ (rearranged)": 9.98, "adiabatic electron affinity": 4.0}, "notes": ["hfac⁺ has 1 new C–O contact at a bonding distance (1.57 Å).", "In the search's def2-SVP, the lowest form with the neutral's bonds is a triplet 0.9 eV higher, which may not be a minimum.", "In ωB97M-V the form found of hfac⁺ lies 0.07 eV above CF3C(O)CHCO and CF3⁺, so it's at best metastable, and a loose complex of those would be lower."]}], "thresholds": [{"bond dissociation energy at 0 K": "PdH(hfac) → PdH + hfac", "eV": {"ωB97M-V": 2.71, "PBE0-D3(BJ)": 2.76, "r²SCAN-D4": 3.05, "B2GP-PLYP-D3(BJ)": 3.06}, "agreement": "They agree on its sign, and span 0.35 eV (13% of ωB97M-V's).", "of_which_eV": {"zero-point": -0.21, "spin–orbit": 0.0}}, {"dissociative ionisation": "e⁻ + PdH(hfac) → PdH⁺ + hfac + 2 e⁻", "eV": {"ωB97M-V": 11.26, "PBE0-D3(BJ)": 11.5, "r²SCAN-D4": 11.9, "B2GP-PLYP-D3(BJ)": 11.67}, "agreement": "They agree on its sign, and span 0.64 eV (6% of ωB97M-V's).", "of_which_eV": {"zero-point": -0.18, "spin–orbit": 0.0}, "dissociation_energy_of_PdH(hfac)⁺_into_these_in_ωB97M-V_eV": 3.88}, {"dissociative ionisation": "e⁻ + PdH(hfac) → PdH + hfac⁺ (rearranged) + 2 e⁻", "eV": {"ωB97M-V": 12.7, "PBE0-D3(BJ)": 12.81, "r²SCAN-D4": 13.12, "B2GP-PLYP-D3(BJ)": 13.03}, "agreement": "They agree on its sign, and span 0.42 eV (3% of ωB97M-V's).", "of_which_eV": {"zero-point": -0.18, "spin–orbit": 0.0}, "dissociation_energy_of_PdH(hfac)⁺_into_these_in_ωB97M-V_eV": 5.32}, {"dissociative attachment": "e⁻ + PdH(hfac) → PdH⁻ + hfac", "eV": {"ωB97M-V": 1.71, "PBE0-D3(BJ)": 1.63, "r²SCAN-D4": 1.76, "B2GP-PLYP-D3(BJ)": 1.75}, "agreement": "They agree on its sign, and span 0.13 eV (8% of ωB97M-V's).", "of_which_eV": {"zero-point": -0.22, "spin–orbit": 0.02}, "dissociation_energy_of_PdH(hfac)⁻_into_these_in_ωB97M-V_eV": 4.29}, {"dissociative attachment": "e⁻ + PdH(hfac) → PdH + hfac⁻", "eV": {"ωB97M-V": -1.29, "PBE0-D3(BJ)": -1.22, "r²SCAN-D4": -0.97, "B2GP-PLYP-D3(BJ)": -1.11}, "agreement": "They agree on its sign, and span 0.32 eV (25% of ωB97M-V's).", "of_which_eV": {"zero-point": -0.2, "spin–orbit": 0.0}, "dissociation_energy_of_PdH(hfac)⁻_into_these_in_ωB97M-V_eV": 1.29}, {"ion pair": "e⁻ + PdH(hfac) → PdH⁺ + hfac⁻ + e⁻", "eV": {"ωB97M-V": 7.25, "PBE0-D3(BJ)": 7.51, "r²SCAN-D4": 7.88, "B2GP-PLYP-D3(BJ)": 7.5}, "agreement": "They agree on its sign, and span 0.63 eV (9% of ωB97M-V's).", "of_which_eV": {"zero-point": -0.17, "spin–orbit": 0.0}}]}], "notes": ["In ωB97M-V the lowest dissociative ionisation here is e⁻ + PdH(hfac) → Pd(hfac)⁺ + H + 2 e⁻, at 10.97 eV. It's the lowest in the other methods too.", "In ωB97M-V the lowest dissociative attachment here is e⁻ + PdH(hfac) → PdH + hfac⁻, at -1.29 eV. It's the lowest in the other methods too."]}, "structures": [{"species": "PdH(hfac)", "spin": "singlet", "in_ωB97X-D3(BJ)": {"parts": [{"part": "Pd", "count": 1, "Hirshfeld_charge_e": 0.57}, {"part": "H", "count": 1, "distances_Å": {"Pd–H": 1.504}, "Hirshfeld_charge_e": -0.1}, {"part": "hfac", "count": 1, "distances_Å": {"Pd–O": [2.009, 2.106]}, "Hirshfeld_charge_e": -0.47}], "angles_degrees": {"H–Pd–O": [86, 180], "O–Pd–O": [94]}, "zero_point_energy_eV": 2.08, "atoms_Å": "Pd 0.000 0.000 0.000; H -1.374 0.200 0.580; F 4.183 0.781 -3.263; C 3.766 0.052 -2.216; F 3.813 -1.241 -2.568; F 4.633 0.245 -1.209; C 2.334 0.422 -1.755; O 1.923 -0.286 -0.811; C 1.672 1.475 -2.418; C 0.381 1.914 -2.114; C -0.207 3.085 -2.941; F -0.565 4.088 -2.129; F -1.296 2.672 -3.607; F 0.664 3.573 -3.839; O -0.447 1.509 -1.248; H 2.200 1.980 -3.222"}}, {"species": "PdH(hfac)⁺", "spin": "doublet", "⟨S²⟩_in_ωB97M-V": 0.75, "spins_relaxed": ["doublet", "quartet"], "starts_relaxed": {"by the learned potential": 40, "by DFT": 5}, "in_ωB97X-D3(BJ)": {"parts": [{"part": "Pd", "count": 1, "Hirshfeld_charge_e": 0.68, "Hirshfeld_spin": 0.9}, {"part": "H", "count": 1, "distances_Å": {"Pd–H": 2.985}, "Hirshfeld_charge_e": 0.21, "Hirshfeld_spin": 0.0}, {"part": "hfac", "count": 1, "distances_Å": {"Pd–O": [2.093, 2.315]}, "Hirshfeld_charge_e": 0.1, "Hirshfeld_spin": 0.1}], "angles_degrees": {"H–Pd–O": [15, 100], "O–Pd–O": [85]}, "zero_point_energy_eV": 2.164, "atoms_Å": "Pd 0.000 0.000 0.000; H -2.139 2.076 -0.163; F 2.485 2.461 -3.882; C 2.756 2.343 -2.577; F 3.698 1.435 -2.395; F 3.170 3.526 -2.110; C 1.448 1.949 -1.829; O 1.481 0.924 -1.155; C 0.327 2.862 -2.018; C -0.885 2.796 -1.436; C -1.989 3.813 -1.770; F -2.701 4.045 -0.648; F -2.812 3.290 -2.681; F -1.490 4.952 -2.219; O -1.285 1.840 -0.568; H 0.493 3.698 -2.700"}}, {"species": "PdH(hfac)⁻", "spin": "doublet", "⟨S²⟩_in_ωB97M-V": 0.75, "spins_relaxed": ["doublet", "quartet"], "starts_relaxed": {"by the learned potential": 24, "by DFT": 4}, "in_ωB97X-D3(BJ)": {"parts": [{"part": "Pd", "count": 1, "Hirshfeld_charge_e": 0.18, "Hirshfeld_spin": 0.84}, {"part": "H", "count": 1, "distances_Å": {"Pd–H": 1.594}, "Hirshfeld_charge_e": -0.33, "Hirshfeld_spin": 0.09}, {"part": "hfac", "count": 1, "distances_Å": {"Pd–O": [2.216, 2.399]}, "Hirshfeld_charge_e": -0.86, "Hirshfeld_spin": 0.06}], "angles_degrees": {"H–Pd–O": [105, 174], "O–Pd–O": [82]}, "zero_point_energy_eV": 1.971, "atoms_Å": "Pd 0.000 0.000 0.000; H 0.423 -1.461 -0.475; F -2.537 3.961 1.334; C -1.203 4.157 1.310; F -1.005 5.431 0.899; F -0.766 4.089 2.584; C -0.504 3.085 0.428; O -0.710 1.927 0.833; C 0.240 3.552 -0.669; C 0.935 2.703 -1.567; C 1.704 3.402 -2.728; F 3.019 3.107 -2.676; F 1.609 4.753 -2.729; F 1.246 2.981 -3.924; O 1.035 1.474 -1.586; H 0.284 4.625 -0.838"}}], "notes_on_the_results": {"doubts": ["In the reference determinant of B2GP-PLYP-D3(BJ), PdH(hfac)⁺ at the neutral's structure is a mixture of spins (⟨S²⟩ is 0.92, against 0.75 for a pure doublet), which makes B2GP-PLYP-D3(BJ) less sure."]}, "run_times": ["ωB97X-D3(BJ) relaxations of a neutral species, with its vibrations, and its single points in four functionals and with spin–orbit coupling, and its ions at that structure, its Hartree–Fock orbitals and its dipole in small fields, in PySCF, 3 runs (14 to 16 atoms): 1,378 to 2,769 s each on 16 vCPUs (AMD EPYC, Intel Xeon).", "search over the ions' shapes, conformers and spins, with the learned potential OrbMol-v2, 3 runs (14 to 16 atoms): 68 to 116 s each on 4 vCPUs (AMD EPYC).", "ωB97X-D3(BJ) relaxations of a cation, with its vibrations, and its single points in four functionals and with spin–orbit coupling, in PySCF, 3 runs (14 to 16 atoms): 1,197 to 3,382 s each on 16 vCPUs (AMD EPYC, Intel Xeon).", "ωB97X-D3(BJ) relaxations of an anion, with its vibrations, and its single points in four functionals and with spin–orbit coupling, in PySCF, 3 runs (14 to 16 atoms): 806 to 2,504 s each on 16 vCPUs (AMD EPYC, Intel Xeon).", "ωB97X-D3(BJ) relaxations of a neutral species, with its vibrations, and its single points in four functionals and with spin–orbit coupling, and its ions at that structure, its Hartree–Fock orbitals and its dipole in small fields, in PySCF, 2 runs (1 to 2 atoms): 6 to 64 s each on 4 vCPUs (AMD EPYC).", "ωB97X-D3(BJ) relaxations of a cation, with its vibrations, and its single points in four functionals and with spin–orbit coupling, in PySCF, 2 runs (1 to 2 atoms): 4 to 53 s each on 4 vCPUs (AMD EPYC).", "ωB97X-D3(BJ) relaxations of an anion, with its vibrations, and its single points in four functionals and with spin–orbit coupling, in PySCF, 2 runs (1 to 2 atoms): 4 to 66 s each on 4 vCPUs (AMD EPYC).", "search over shapes, conformers and spins, with the learned potential OrbMol-v2 (2 atoms): 9 s on 4 vCPUs (AMD EPYC)."]}